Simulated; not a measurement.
{"material": "amorphous SiO₂/largely crystalline HfO₂ with an oxide layer of 75% Sr and 25% V", "family": "dipole layers between amorphous silica and largely crystalline hafnia", "design": {"dopant": "V", "codopant": "Sr", "share": 75}, "added_cations_1e14_per_cm2": {"Sr": 5.44, "V": 1.81}, "method": "Learned potentials made this structure. NEP89 quenched the two films, and PET-MAD relaxed them, and then, with every mass set to 25 u, melted the middle of the stack at 5000 K, held it at 3200 K for 4.5 ps, cooled it to 1400 K in 9 ps and then to 100 K, and relaxed it. r²SCAN at 500 eV (PAW, Γ point, dipole correction) then relaxed it for up to 12 steps, towards 0.12 eV/Å. Atoms tagged 0 stayed where the potentials put them, and those tagged 2 moved as one body. The undoped stacks' and crystalline oxides' values were calculated beforehand in the DFT code, with the same PAW files. A threshold shift is the vacuum step of a blank, which is the same stack with a layer of HfO₂, less this stack's.", "check_against_measurements": "This method missed its check: for six elements, differences between mean shifts were 0.32 V off, where 0.25 was allowed and predicting no change gives 0.44. That supports a large change's direction, and not its size. The other quantities are unchecked. Measured with Sr alone, in other stacks: the most negative of five caps of unknown dose (Kirsch et al., Applied Physics Letters, 2008), whose shifts were 0.25 to 0.6 V in size (Sivasubramani et al., VLSI Symposium 2007). No measured shift was compared for V.", "limits": "There is no silicon channel, gate metal or fixed charge, and the layer was put at the interface by hand. The potentials have no explicit long-range electrostatics. PET-MAD's energies favour large dipoles more than r²SCAN's do, so it probably exaggerates differences between layers. The slab's free faces can set its gap. The melt's height is fixed by an assumed volume for each oxide, which the added thickness mostly repeats.", "note": "This is one small glass. Its step scatters from glass to glass by 0.6 to 1.2 V, depending on the layer, so only the mean of many is a prediction. A state's shares are as the DFT code divides it among the atoms, and another division would give other shares.", "zero_of_the_shifts": "The blank only adds HfO₂ to HfO₂, which should shift nothing, yet its vacuum step lies 0.26 ± 0.05 V from that of the stack with no layer, for an unknown cause. So the zero of these shifts is unsure by about that much, and those from the blank were mostly more negative than the measured ones.", "threshold_shift_of_all_cells_V": {"mean": -0.966, "standard_error": 0.083, "cells": 128, "mean_from_the_stack_with_no_layer": -0.702}, "r2SCAN": {"vacuum_step_hafnia_less_silica_eV": -0.739, "slab_gap_eV": 3.285, "highest_filled_state_shares": {"Si": 0.0, "O": 0.95, "Hf": 0.04, "V": 0.0, "Sr": 0.0}, "lowest_empty_state_shares": {"Si": 0.01, "O": 0.27, "Hf": 0.01, "V": 0.7, "Sr": 0.01}, "threshold_shift_V": 0.118, "largest_force_left_eV_per_angstrom": 0.096, "dopants": {"Sr": {"effective_coordination_number": 5.42, "oxygen_bond_angstrom": 2.523, "share_of_its_oxygens_on_Si": 0.39, "share_of_its_oxygens_on_Hf": 0.52}, "V": {"effective_coordination_number": 3.82, "oxygen_bond_angstrom": 1.708, "share_of_its_oxygens_on_Si": 0.38, "share_of_its_oxygens_on_Hf": 0.25}}, "Si_O_Si_bridges": 42, "oxygens_on_one_Si": 12, "O_O_bonds": 0}, "structure_from_the_learned_potentials": {"cell_angstrom": [10.5, 10.5, 30.0], "elements": "Si O O Si Si O O O O Si O O O Si O Si O Si O O O O Si O Si Si Si Si O O Si O O O Si Si Si Si O O O O Si O O O Si O O O O O O O O Si O O O O O O O O O Si O Si O Si O Si O O O Hf O O Hf O Hf Hf Hf O O Hf Hf O Hf O O O Hf O Hf O O O O O Hf Hf O O Hf O Hf O O O O O O Hf Hf O O Hf O O O O O Hf O Hf O O O Hf O Hf O O O Hf Hf O O Hf O O O O O V O O O V O Sr Sr O O Sr Sr O Sr O Sr O O", "tags": "0111101011101010110111000111001100110100100001010011111111011110001000012122112121212112222112111121222122111121111221221211222222122112121121211111111111111111111", "positions_angstrom": [[6.169, 8.598, 8.847], [0.58, 10.449, 12.216], [9.756, 3.156, 10.067], [9.752, 10.017, 11.359], [9.244, 4.895, 13.62], [3.147, 6.063, 7.088], [3.81, 5.535, 10.617], [7.966, 6.501, 6.345], [5.516, 8.411, 10.354], [7.215, 6.508, 12.252], [7.857, 2.068, 16.273], [3.481, 0.656, 8.508], [8.586, 3.55, 14.113], [1.668, 5.991, 7.778], [6.321, 7.738, 12.771], [1.436, 3.488, 6.479], [2.42, 7.426, 14.47], [1.405, 1.272, 12.803], [7.749, 8.847, 9.039], [5.112, 1.532, 14.536], [5.372, 10.098, 12.704], [1.807, 6.634, 11.985], [9.06, 3.06, 6.825], [9.16, 4.525, 7.469], [2.323, 1.757, 8.696], [0.112, 3.752, 11.299], [7.054, 2.27, 17.591], [2.203, 5.858, 10.63], [2.502, 4.258, 5.466], [5.231, 5.897, 5.688], [8.769, 7.81, 9.792], [1.589, 4.672, 16.904], [0.892, 1.212, 9.217], [1.892, 6.64, 9.258], [5.253, 8.671, 11.954], [5.323, 10.457, 14.321], [6.396, 6.218, 6.832], [2.973, 6.996, 13.076], [6.425, 4.864, 7.769], [9.197, 1.808, 7.858], [10.497, 5.254, 14.616], [5.918, 7.503, 7.688], [6.14, 3.351, 7.192], [2.119, 2.193, 7.143], [5.834, 2.175, 8.262], [3.009, 2.713, 9.832], [3.899, 4.96, 6.116], [3.775, 8.146, 12.264], [10.445, 3.09, 5.884], [4.702, 3.563, 6.443], [3.986, 5.667, 13.212], [2.034, 9.955, 17.057], [1.379, 4.49, 10.676], [2.844, 1.279, 12.051], [6.226, 5.26, 11.87], [3.841, 2.139, 11.132], [5.034, 1.22, 10.524], [9.184, 0.657, 10.353], [7.493, 2.953, 6.31], [4.477, 3.362, 11.988], [8.058, 6.945, 10.966], [9.974, 8.674, 10.458], [6.837, 10.004, 14.872], [9.209, 6.753, 8.676], [0.376, 6.528, 6.858], [5.028, 0.92, 8.926], [8.572, 9.669, 12.425], [9.854, 1.72, 9.341], [5.696, 10.062, 8.426], [9.309, 6.097, 7.228], [1.32, 4.409, 7.839], [4.634, 4.966, 11.886], [7.262, 10.131, 22.716], [3.904, 0.786, 18.751], [2.009, 2.396, 24.482], [5.513, 3.767, 23.006], [7.316, 5.845, 18.779], [1.996, 8.744, 20.789], [3.764, 6.351, 24.109], [3.847, 8.749, 18.884], [2.012, 3.766, 23.009], [5.443, 10.03, 19.302], [9.012, 9.018, 23.009], [1.57, 1.229, 14.395], [5.515, 5.206, 24.533], [7.202, 2.199, 20.501], [0.28, 7.364, 20.428], [7.261, 7.606, 22.525], [0.264, 6.352, 24.109], [0.26, 7.604, 22.525], [9.012, 7.647, 24.482], [8.982, 6.264, 20.641], [1.901, 10.022, 18.99], [5.514, 10.456, 24.532], [1.946, 4.754, 19.167], [0.248, 3.458, 18.924], [0.27, 5.998, 18.892], [8.98, 3.531, 20.895], [2.009, 7.646, 24.484], [8.879, 0.955, 20.614], [2.011, 9.016, 23.01], [7.264, 6.352, 24.108], [3.757, 7.604, 22.526], [4.316, 9.655, 15.281], [0.262, 1.103, 24.107], [0.262, 10.13, 22.719], [0.238, 2.095, 20.374], [3.491, 6.101, 18.632], [2.013, 1.037, 20.432], [0.132, 8.749, 18.945], [0.258, 2.354, 22.523], [5.419, 6.234, 20.295], [9.235, 5.104, 16.975], [9.095, 4.811, 19.172], [7.194, 7.273, 20.362], [9.012, 10.456, 24.532], [3.756, 2.354, 22.523], [5.274, 4.989, 18.474], [0.264, 4.882, 22.72], [2.013, 10.455, 24.533], [1.999, 3.501, 20.862], [5.51, 2.397, 24.478], [2.009, 6.193, 20.68], [3.697, 7.341, 20.37], [2.015, 5.204, 24.534], [3.763, 1.103, 24.107], [9.01, 2.397, 24.478], [3.763, 4.881, 22.719], [5.51, 7.647, 24.481], [9.013, 3.768, 23.007], [7.794, 3.176, 18.751], [7.263, 1.104, 24.105], [3.762, 10.13, 22.719], [5.537, 0.924, 20.721], [3.628, 3.576, 18.851], [5.512, 9.018, 23.008], [3.779, 2.198, 20.333], [7.258, 2.356, 22.522], [5.569, 3.464, 20.755], [9.019, 9.972, 19.282], [9.014, 5.206, 24.532], [8.968, 8.772, 20.881], [7.263, 4.883, 22.717], [5.54, 8.723, 20.871], [0.563, 2.59, 12.335], [8.408, 9.722, 14.201], [0.587, 7.245, 16.52], [9.744, 4.845, 12.085], [5.685, 3.103, 17.346], [0.299, 5.646, 16.356], [7.263, 8.751, 18.818], [3.55, 7.634, 16.571], [6.316, 3.498, 14.826], [8.069, 6.058, 13.573], [0.091, 0.721, 18.781], [10.081, 2.496, 15.682], [7.6, 7.046, 16.583], [9.485, 0.356, 14.711], [0.946, 9.256, 15.03], [6.981, 0.871, 18.541], [3.405, 1.298, 16.276], [8.99, 8.336, 14.913], [5.475, 5.917, 16.766]]}, "structure_after_r2SCAN": {"cell_angstrom": [10.5, 10.5, 30.0], "elements": "Si O O Si Si O O O O Si O O O Si O Si O Si O O O O Si O Si Si Si Si O O Si O O O Si Si Si Si O O O O Si O O O Si O O O O O O O O Si O O O O O O O O O Si O Si O Si O Si O O O Hf O O Hf O Hf Hf Hf O O Hf Hf O Hf O O O Hf O Hf O O O O O Hf Hf O O Hf O Hf O O O O O O Hf Hf O O Hf O O O O O Hf O Hf O O O Hf O Hf O O O Hf Hf O O Hf O O O O O V O O O V O Sr Sr O O Sr Sr O Sr O Sr O O", "tags": "0111101011101010110111000111001100110100100001010011111111011110001000012122112121212112222112111121222122111121111221221211222222122112121121211111111111111111111", "positions_angstrom": [[6.169, 8.598, 8.847], [0.487, 10.426, 12.242], [9.642, 3.157, 10.032], [9.665, 10.008, 11.372], [9.268, 4.9, 13.653], [3.147, 6.063, 7.088], [3.736, 5.414, 10.575], [7.966, 6.501, 6.345], [5.521, 8.385, 10.338], [7.131, 6.385, 12.201], [7.636, 2.122, 16.231], [3.481, 0.656, 8.508], [8.878, 3.503, 14.263], [1.668, 5.991, 7.778], [6.237, 7.61, 12.742], [1.436, 3.488, 6.479], [2.331, 7.488, 14.341], [1.327, 1.278, 12.749], [7.749, 8.847, 9.039], [5.163, 1.432, 14.481], [5.298, 9.974, 12.738], [1.728, 6.542, 11.943], [9.06, 3.06, 6.825], [9.16, 4.525, 7.469], [2.323, 1.757, 8.696], [0.026, 3.755, 11.242], [6.651, 2.388, 17.413], [2.145, 5.791, 10.591], [2.502, 4.258, 5.466], [5.231, 5.897, 5.688], [8.732, 7.78, 9.807], [1.159, 4.708, 16.793], [0.892, 1.212, 9.217], [1.892, 6.64, 9.258], [5.201, 8.585, 11.928], [5.217, 10.344, 14.357], [6.396, 6.218, 6.832], [2.896, 6.965, 12.996], [6.425, 4.864, 7.769], [9.197, 1.808, 7.858], [10.387, 5.679, 14.528], [5.918, 7.503, 7.688], [6.14, 3.351, 7.192], [2.119, 2.193, 7.143], [5.834, 2.175, 8.262], [3.002, 2.701, 9.843], [3.899, 4.96, 6.116], [3.708, 8.061, 12.119], [10.445, 3.09, 5.884], [4.702, 3.563, 6.443], [3.916, 5.644, 13.164], [1.536, 10.442, 16.863], [1.27, 4.465, 10.552], [2.783, 1.191, 12.015], [6.141, 5.158, 11.767], [3.797, 2.079, 11.145], [5.021, 1.202, 10.532], [9.173, 0.638, 10.326], [7.493, 2.953, 6.31], [4.394, 3.292, 12.047], [7.999, 6.875, 10.945], [9.909, 8.633, 10.529], [6.66, 9.696, 14.949], [9.209, 6.753, 8.676], [0.376, 6.528, 6.858], [5.028, 0.92, 8.926], [8.447, 9.73, 12.418], [9.854, 1.72, 9.341], [5.696, 10.062, 8.426], [9.309, 6.097, 7.228], [1.32, 4.409, 7.839], [4.546, 4.894, 11.865], [6.784, 10.26, 22.523], [3.465, 0.92, 18.598], [1.53, 2.524, 24.289], [5.034, 3.895, 22.814], [6.868, 6.0, 18.611], [1.53, 8.88, 20.606], [3.286, 6.479, 23.916], [3.347, 8.892, 18.689], [1.534, 3.894, 22.816], [4.977, 10.159, 19.132], [8.533, 9.146, 22.816], [1.455, 1.302, 14.331], [5.037, 5.334, 24.34], [6.729, 2.338, 20.317], [-0.156, 7.521, 20.236], [6.782, 7.734, 22.332], [-0.214, 6.481, 23.916], [-0.219, 7.733, 22.332], [8.534, 7.775, 24.29], [8.544, 6.411, 20.442], [1.444, 10.206, 18.77], [5.036, 10.584, 24.339], [1.515, 4.871, 19.007], [-0.238, 3.583, 18.705], [-0.139, 6.133, 18.72], [8.517, 3.673, 20.692], [1.531, 7.774, 24.292], [8.397, 1.086, 20.438], [1.533, 9.145, 22.818], [6.786, 6.48, 23.916], [3.279, 7.733, 22.333], [4.097, 9.695, 15.304], [-0.216, 1.231, 23.914], [-0.216, 10.258, 22.526], [-0.276, 2.241, 20.178], [3.07, 6.187, 18.498], [1.508, 1.181, 20.201], [-0.328, 8.921, 18.75], [-0.22, 2.482, 22.33], [4.97, 6.367, 20.129], [8.862, 5.482, 16.796], [8.643, 4.99, 18.966], [6.74, 7.41, 20.178], [8.534, 10.584, 24.34], [3.277, 2.482, 22.33], [4.856, 5.079, 18.341], [-0.214, 5.01, 22.527], [1.535, 10.583, 24.34], [1.522, 3.623, 20.667], [5.031, 2.525, 24.285], [1.559, 6.327, 20.518], [3.233, 7.475, 20.192], [1.537, 5.332, 24.341], [3.284, 1.231, 23.914], [8.531, 2.525, 24.286], [3.284, 5.009, 22.526], [5.032, 7.775, 24.288], [8.534, 3.896, 22.814], [7.281, 3.368, 18.576], [6.785, 1.232, 23.913], [3.283, 10.258, 22.526], [5.077, 1.048, 20.558], [3.195, 3.664, 18.657], [5.033, 9.146, 22.815], [3.313, 2.312, 20.153], [6.779, 2.485, 22.329], [5.098, 3.602, 20.546], [8.533, 10.111, 19.095], [8.535, 5.334, 24.34], [8.494, 8.907, 20.685], [6.785, 5.011, 22.524], [5.058, 8.848, 20.68], [0.532, 2.559, 12.181], [8.258, 9.639, 14.196], [0.645, 7.401, 16.511], [9.701, 4.826, 12.09], [5.291, 3.17, 17.028], [0.027, 5.885, 16.295], [6.789, 8.893, 18.626], [3.253, 7.639, 16.484], [6.468, 3.356, 14.499], [7.893, 5.837, 13.534], [-0.449, 0.908, 18.554], [10.025, 2.272, 16.105], [7.115, 7.226, 16.375], [9.257, 0.286, 14.818], [0.856, 9.328, 14.861], [6.513, 1.02, 18.388], [3.286, 1.52, 16.113], [8.908, 8.238, 14.771], [5.062, 6.03, 16.668]]}, "run_times": ["melt and quench of 2 cells with the learned potential PET-MAD, 64 runs (163 atoms): 2,560 to 5,248 s each on 4 vCPUs (AMD EPYC, Intel Xeon).", "r²SCAN relaxation, 128 runs (163 atoms): 107 to 1,574 s each on 16 vCPUs (AMD EPYC, Intel Xeon).", "HSE06 single point, 4 runs (163 atoms): 439 to 1,027 s each on 16 vCPUs (AMD EPYC, Intel Xeon)."]}